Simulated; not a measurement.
{"formula": "AgAu2Cd4", "space_group": "R-3m", "property": "electric field gradients and quadrupole couplings", "method": {"name": "r²SCAN", "program": "dft", "known_error": "These runs use's own PAW data, which differ from the ground state's."}, "notes": ["The gradients are for atoms at rest. Vzz is the tensor's principal value of largest size. A coupling is the size of eQVzz/h, for the isotope's tabulated quadrupole moment Q (Stone, IAEA, INDC(NDS)-0833, 2021). A site's number counts its element's sites in the structure's order.", "Spin–orbit coupling is left out, which can move the gradients at and beside Au. In our tests it moved some heavy elements' by next to nothing, and Bi's in Bi₂Se₃ by over half."], "caution": "Some of these results are doubtful; see the notes after them.", "structure": {"cell": {"a": 4.688, "c": 22.528}, "sites": [["Ag", "3a", 0, 0, 0], ["Au", "6c", 0, 0, 0.2518], ["Cd", "6c", 0, 0, 0.1286], ["Cd", "6c", 0, 0, 0.3817]], "relaxed_in": "r²SCAN", "starting_structure": "a calculated one from the Alexandria database"}, "values": {"sites": {"Ag": {"Vzz_1e21_V_per_m2": -0.46, "asymmetry": 0.0}, "Au": {"Vzz_1e21_V_per_m2": 0.69, "asymmetry": 0.0, "Vzz_axis": "along c (towards a neighbouring Cd)", "isotope": "197Au", "quadrupole_coupling_size_MHz": 9.16, "highest_NQR_line_MHz": 4.58}, "Cd1": {"Vzz_1e21_V_per_m2": -5.84, "asymmetry": 0.0}, "Cd2": {"Vzz_1e21_V_per_m2": 6.88, "asymmetry": 0.0}}}, "ground_state": {"method": "r²SCAN", "program": "dft", "energy_above_hull_meV_per_atom": 0, "magnetic_order": "none"}, "notes_on_the_results": {"notes": ["At Au, a coarser mesh of k-points changes the gradient by 6%.", "By Löwdin's projections in the DFT code, Au's d orbitals hold 9.82 electrons, and dxy + dx²−y² − (dxz + dyz)/2 − dz² is 0.00, with z along the axis of Vzz. These counts move charge from anions to cations, so they compare only between sites with like neighbours, and to about 0.03 electron. A positive imbalance makes Vzz more positive, but uneven p orbitals, which aren't counted, often outweigh it.", "The gradient at Au is less sure than the known error says. Those of linear gold(I) were 11 to 38% too small, and those of square-planar gold(III) up to 1.9 mm/s off, most of all where the measured one is near zero.", "At Ag, Cd1 and Cd2, a coarser mesh of k-points may change the gradient by up to a quarter, or by 0.04 × 10²¹ V/m² where it is small."]}, "run_times": {"this_property": ["r²SCAN single point with electric field gradients (7 atoms, 2,916 k-points): 97 s on 4 vCPUs (Intel Xeon).", "r²SCAN single point with electric field gradients on a coarser k-mesh as a check (7 atoms, 1,372 k-points): 24 s on 4 vCPUs (Intel Xeon).", "r²SCAN single point (7 atoms, 784 k-points): 31 s on 4 vCPUs (Intel Xeon).", "Together these used 10 vCPU-minutes."]}}